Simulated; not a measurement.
{"formula": "IrPS", "space_group": "P2_13", "property": "point defect", "of": {"defect": "As on S's site"}, "method": {"name": "r²SCAN supercell at one k-point, searched from several starting structures in PBEsol, corrected for its size, and set against HSE06's band edges", "program": "VASP 6.6.1, with our DFT code for the band edges and the permittivity, and pydefect 0.10.1 for the correction", "known_error": "Twenty-four acceptors' levels were 0.26 eV from measured ones on average, and mostly too deep; formation energies were 0.5 eV off for Schottky and Frenkel pairs, nearly all in halides, and a like calculation of neutral oxygen vacancies was 0.8 eV off."}, "notes": ["Charges from +1 to −1 were calculated, in a supercell of 48 atoms whose images lie 9.8 Å apart. There, at one mean-value k-point, away from Γ, VASP relaxed eight defect structures with PBEsol, and then, with r²SCAN, the best at each charge that the defect held. A relaxation stops, often at its first step in the second functional, once it is predicted to gain under 4 meV more in the first or 8 meV in the second, and that gain is counted. One that runs out of steps may have up to 50 meV left. The size correction (after Kumagai and Oba) uses a static permittivity of 15.6.", "This method has missed carriers that trap themselves on low-spin Co in its oxides, so it may miss one on Ir here, and a level near a band edge may in truth be deeper.", "Only the nearest neighbours are listed, so longer bonds may be left out. In such a compound of Ir, HSE06's gap may be too wide as well as too narrow, and the levels' depths err with it. The edges' error also passes into the formation energies of charged states, and of those with a shallow or localised carrier.", "The remaining notes are on the crystal's structure and ground state.", "The gap in r²SCAN is typically 20 to 30% too narrow, by our tests."], "caution": "Some of these results are doubtful; see the notes after them.", "structure": {"cell": {"a": 5.667}, "sites": [["Ir", "4a", 0.2562, 0.2562, 0.2562], ["P", "4a", 0.8616, 0.8616, 0.8616], ["S", "4a", 0.64, 0.64, 0.64]], "relaxed_in": "r²SCAN", "starting_structure": "a calculated one from the Materials Project"}, "values": {"host_band_gap_eV": 2.71, "stable_charges": [0, -1], "transition_levels": [{"charges": "0/-1", "above_valence_band_eV": 0.23, "below_conduction_band_eV": 2.48}], "formation_energy_with_fermi_level_at_valence_band_top_eV": {"0": 1.72, "-1": 1.95}, "formation_energy_with_fermi_level_in_mid_gap_eV": 0.6, "growth_for_these_energies": {"favours_the_defect": "most", "chemical_potentials_from_elements_at_0_K_eV": {"As": -0.16, "S": -0.63}, "in_equilibrium_with": ["solid IrAsP from Alexandria"]}, "unpaired_electrons": {"0": 1, "-1": 0}}, "ground_state": {"method": "r²SCAN", "program": "our DFT code", "energy_above_hull_meV_per_atom": 14, "magnetic_order": "none"}, "notes_on_the_results": {"notes": ["Aligned by the mean electrostatic potential, HSE06's valence-band top lies 0.39 eV below r²SCAN's, and its conduction-band bottom 0.19 eV above r²SCAN's, whose gap is 2.13 eV with the supercell's settings. These values leave out spin–orbit coupling, which narrows the ground state's gap by 0.06 eV. Unless it is said below, a deep level stays put while those edges move, so its depth changes by that edge's shift.", "At a charge of 0 the hole has a wide orbital made of the band's own states, so that hole's energy is counted from the valence-band top, and moves with it from r²SCAN to HSE06.", "At a charge of −1, it has 1 P at 2.25 Å and 3 Ir at 2.45 Å, where S had 1 P at 2.18 Å and 3 Ir at 2.41 Å. At a charge of 0, with one unpaired electron and 55% of the atoms' spin on one As, two P and four Ir, it has 1 P at 2.26 Å and 3 Ir at 2.41 to 2.45 Å, where S had 1 P at 2.18 Å and 3 Ir at 2.41 Å.", "The following capture's numbers are only for information, and aren't settled, since a carrier has a wide orbital, which so small a cell confines. At a charge of 0 the defect can capture an electron from the conduction-band bottom, which frees 2.48 eV. The atoms then move, by 0.9 amu^½ Å in mass-weighted distance, and give 0.09 eV to phonons, so the emission peaks at 2.38 eV. Of that relaxation, 0.03 eV is the correction for the cell's size, mostly for the ions' polarisation beyond it. The motion and its forces are only those within the cell. They relax too little within the cell for the phonons' energy to be told from noise, but by a classical estimate the band is 0.16 eV wide at half its height at 300 K. As it came, that energy is 42 meV, for a Huang–Rhys factor of 2.2, which is only for information. The two states' parabolas cross 15.1 eV up, which is the classical barrier to capture without light. Any error in HSE06's gap passes into these energies.", "With the Fermi level less than 0.76 eV below the conduction-band bottom its energy is below zero, so it would form until it had pushed the Fermi level back.", "The remaining notes are on the crystal's structure and ground state.", "The crystal lies 14 meV per atom above another structure of this formula, one built by analogy with a form of IrSbS, in space group Pca2_1."]}, "run_times": {"this_property": ["Our DFT code, r²SCAN single point (12 atoms, 54 k-points): 9 s on 4 vCPUs (Intel Xeon).", "Our DFT code, HSE06 single point with band energies (12 atoms, 54 k-points, bands at 5 k-points): 49 s on 16 vCPUs (AMD EPYC).", "Our DFT code, r²SCAN single point with band energies (12 atoms, 5×5×5 k-mesh, bands at 4 k-points): 8 s on 4 vCPUs (Intel Xeon).", "Our DFT code, r²SCAN DFPT Γ-point phonons, permittivity and Born charges with their ground state (12 atoms, 5×5×5 k-mesh, further k-points of its own for the field's response): 25 s on 16 vCPUs (AMD EPYC).", "pydefect, finite-size charge corrections, 9 runs: 2 s each on 4 vCPUs (AMD EPYC), summing to 18 s.", "Its runs, timed or not, include those on the perfect crystal, and any on an element, but not those behind its hull of competing phases."]}}